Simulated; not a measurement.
{"formula": "Ca2GeO4", "space_group": "I4/mmm", "property": "point defect", "of": {"defect": "interstitial Ca"}, "method": {"name": "r²SCAN supercell at one k-point, searched from several starting structures in PBEsol, relaxed in VASP, given its energies by single points in our DFT code, corrected for its size, and set against HSE06's band edges", "program": "VASP 6.6.1 for the supercells' structures, with our DFT code for their energies, our DFT code for the band edges and the permittivity, and pydefect 0.10.1 for the correction", "known_error": "This sort of defect wasn't checked systematically, but donors' levels deeper than 0.1 eV were 0.4 eV from measured ones on average, and anion vacancies' 0.6 eV; formation energies were 0.5 eV off for Schottky and Frenkel pairs, nearly all in halides, and a like calculation of neutral oxygen vacancies was 0.8 eV off. All those tests but the oxygen vacancies' had VASP's energies for the supercells, and not our DFT code's. The cells weren't relaxed again in our DFT code, which would usually change the energies only slightly."}, "notes": ["Charges from +2 to 0 were calculated, in a supercell of 63 atoms whose images lie 9.8 Å apart. There, at one mean-value k-point, away from Γ, VASP relaxed six defect structures with PBEsol, and then, with r²SCAN, the best at each charge that the defect held. A relaxation stops, often at its first step in the second functional, once it is predicted to gain under 4 meV more in the first or 8 meV in the second, and that gain is counted. One that runs out of steps may have up to 50 meV left. The size correction (after Kumagai and Oba) uses a static permittivity of 12 to 25 by axis.", "Only its likeliest places were calculated, so a lower one may have been missed. Only the nearest neighbours are listed, so longer bonds may be left out. HSE06 often makes so wide a gap too narrow, by a few tenths of an eV or, in the widest, by over 2 eV, so levels may lie further from one edge or both than is given, and one just inside the true gap may be missed. The edges' error also passes into the formation energies of charged states, and of those with a shallow or localised carrier.", "The remaining notes are on the crystal's structure and ground state.", "A real form can lie above another if it is made at high pressure or temperature. DFT can also misrank two forms, as r²SCAN puts rutile above anatase, and hcp Co above bcc.", "The gap in r²SCAN is typically 20 to 30% too narrow, by our tests."], "caution": "Some of these results are doubtful; see the notes after them.", "structure": {"cell": {"a": 3.73, "c": 11.706}, "sites": [["Ca", "4e", 0, 0, 0.3543], ["Ge", "2a", 0, 0, 0], ["O", "4c", 0, 0.5, 0], ["O", "4e", 0, 0, 0.1614]], "relaxed_in": "r²SCAN", "starting_structure": "a calculated one from the Materials Project"}, "values": {"host_band_gap_eV": 5.08, "stable_charges": [2, 0], "further_charges_may_be_stable": true, "transition_levels": [{"charges": "+2/0", "above_valence_band_eV": 4.98, "below_conduction_band_eV": 0.1}], "formation_energy_with_fermi_level_at_valence_band_top_eV": {"+2": -1.17, "0": 8.79}, "formation_energy_with_fermi_level_in_mid_gap_eV": 3.91, "growth_for_these_energies": {"favours_the_defect": "most", "chemical_potentials_from_elements_at_0_K_eV": {"Ca": -3.18}, "in_equilibrium_with": ["the phases into which the crystal would decompose, in its place", "elemental Ge", "solid CaO from the Materials Project", "solid Ca₅Ge₃O₁₁ from the Materials Project"]}, "opposite_growth": {"chemical_potentials_from_elements_at_0_K_eV": {"Ca": -5.34}, "in_equilibrium_with": ["the phases into which the crystal would decompose, in its place", "O₂ gas at 1000 K and 1 bar", "solid CaO from the Materials Project"], "adds_to_formation_energy_eV": 2.16}}, "ground_state": {"method": "r²SCAN", "program": "our DFT code", "energy_above_hull_meV_per_atom": 99, "magnetic_order": "none"}, "notes_on_the_results": {"notes": ["Aligned by the mean electrostatic potential, HSE06's valence-band top lies 0.77 eV below r²SCAN's, and its conduction-band bottom 0.31 eV above r²SCAN's, whose gap is 4.01 eV with the supercell's settings. Unless it is said below, a deep level stays put while those edges move, so its depth changes by that edge's shift.", "The formation energies and levels are from single points in our DFT code with r²SCAN, at the same k-point, on the structures that VASP relaxed: the perfect cell's and the defect's at charges of +2 and 0. The elements' energies are our DFT code's too, as the chemical potentials are. The structures, the spins and the orbitals that decide which states count are VASP's. So are r²SCAN's own gap and band edges above.", "The level (+2/0) takes more than one electron at once, but there the charge +1 lies 0.04 eV higher by a hydrogen-like estimate, so near that a negative U isn't shown. At a charge of 0 the electron has a wide orbital made of the band's own states, so that electron's energy is counted from the conduction-band bottom, and moves with it from r²SCAN to HSE06.", "At a charge of +2, it has 6 O at 2.29 to 2.40 Å and 4 Ca at 2.64 Å. At a charge of 0, it has 6 O at 2.27 to 2.40 Å and 4 Ca at 2.65 Å.", "These energies put the crystal 66 meV per atom above its competing phases of other formulas, so it is taken as level with them, which narrows the chemical potentials' range or fixes them. From its element at 0 K, whatever else that would form, it costs 3.18 eV less.", "No run was made at a negative charge, since the search stops where PBEsol shows no level of the defect's own for more electrons, so such a state isn't ruled out.", "O₂ is taken as no richer than at 1000 K and 1 bar, and all else is at 0 K. With the Fermi level less than 0.59 eV above the valence-band top its energy is below zero, so it would form until it had pushed the Fermi level back. No growth is in equilibrium with so unstable a crystal. Its own atoms' chemical potentials are on average 0.07 eV higher than those that are used, and one element's may be many times that, which would shift the formation energies, but not the levels.", "The remaining notes are on the crystal's structure and ground state.", "The crystal lies 99 meV per atom above another structure of this formula, a measured one (COD 2104154) in space group Pnma."]}, "run_times": {"this_property": ["Our DFT code, r²SCAN single point (7 atoms, 100 k-points): 5 s on 4 vCPUs (AMD EPYC).", "Our DFT code, HSE06 single point with band energies (7 atoms, 75 k-points, bands at 3 k-points): 16 s on 16 vCPUs (AMD EPYC).", "Our DFT code, r²SCAN single point with band energies (7 atoms, 243 k-points, bands at 4 k-points): 4 s on 4 vCPUs (AMD EPYC).", "Our DFT code, r²SCAN DFPT Γ-point phonons, permittivity and Born charges with their ground state (7 atoms, 100 k-points, further k-points of its own for the field's response): 20 s on 4 vCPUs (AMD EPYC).", "pydefect, finite-size charge corrections, 5 runs: 2 to 3 s each on 4 vCPUs (AMD EPYC), summing to 12 s.", "Our DFT code, r²SCAN single point, 3 runs (1 k-point): from 11 s (63 atoms) to 18 s (64 atoms) on 4 vCPUs (Intel Xeon), summing to 42 s.", "Its runs, timed or not, include those on the perfect crystal, and any on an element, but not those behind its hull of competing phases."]}}